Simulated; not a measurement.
{"formula": "Mg2PN3", "space_group": "Cmc2_1", "property": "point defect", "of": {"defect": "interstitial H"}, "method": {"name": "r²SCAN supercell at one k-point, searched from several starting structures in PBEsol, corrected for its size, and set against HSE06's band edges", "program": "VASP 6.6.1, with our DFT code for the band edges and the permittivity, and pydefect 0.10.1 for the correction", "known_error": "Hydrogen's levels were 0.07 eV from measured ones on average in eight semiconductors, though in wide gaps it came out deep where a shallow state is also seen; formation energies were 0.5 eV off for Schottky and Frenkel pairs, nearly all in halides, and a like calculation of neutral oxygen vacancies was 0.8 eV off."}, "notes": ["Charges from +1 to −1 were calculated, in a supercell of 72 atoms whose images lie 9.7 Å apart. There, at one mean-value k-point, away from Γ, VASP relaxed twelve defect structures with PBEsol, and then, with r²SCAN, the best at each charge that the defect held. A relaxation stops, often at its first step in the second functional, once it is predicted to gain under 4 meV more in the first or 8 meV in the second, and that gain is counted. One that runs out of steps may have up to 50 meV left. The size correction (after Kumagai and Oba) uses a static permittivity of 7.4 to 12.8 by axis.", "Only its likeliest places were calculated, so a lower one may have been missed. Only the nearest neighbours are listed, so longer bonds may be left out. HSE06 often makes so wide a gap too narrow, by a few tenths of an eV or, in the widest, by over 2 eV, so levels may lie further from one edge or both than is given, and one just inside the true gap may be missed. The edges' error also passes into the formation energies of charged states, and of those with a shallow or localised carrier.", "The remaining notes are on the crystal's structure and ground state.", "The gap in r²SCAN is typically 20 to 30% too narrow, by our tests."], "values": {"host_band_gap_eV": 5.06, "stable_charges": [1, -1], "transition_levels": [{"charges": "+1/-1", "above_valence_band_eV": 2.86, "below_conduction_band_eV": 2.21}], "formation_energy_with_fermi_level_at_valence_band_top_eV": {"+1": -0.24, "0": 3.42, "-1": 5.47}, "formation_energy_with_fermi_level_in_mid_gap_eV": 2.29, "growth_for_these_energies": {"favours_the_defect": "most", "chemical_potentials_from_elements_at_0_K_eV": {"H": -0.71}, "in_equilibrium_with": ["H₂ gas at 1000 K and 1 bar"]}}, "structure": {"cell": {"a": 9.723, "b": 5.653, "c": 4.708}, "sites": [["Mg", "8b", 0.1633, 0.1662, 0], ["P", "4a", 0, 0.338, 0.478], ["N", "4a", 0, 0.3901, 0.1236], ["N", "8b", 0.1405, 0.1968, 0.5498]], "relaxed_in": "r²SCAN", "starting_structure": "a calculated one from the Materials Project"}, "ground_state": {"method": "r²SCAN", "program": "our DFT code", "energy_above_hull_meV_per_atom": 0, "magnetic_order": "none"}, "notes_on_the_results": {"notes": ["Aligned by the mean electrostatic potential, HSE06's valence-band top lies 0.64 eV below r²SCAN's, and its conduction-band bottom 0.12 eV above r²SCAN's, whose gap is 4.30 eV with the supercell's settings. Unless it is said below, a deep level stays put while those edges move, so its depth changes by that edge's shift.", "The level (+1/−1) takes more than one electron at once (negative U), and there the charge 0 lies 0.81 eV higher.", "At a charge of +1, it has 1 N at 1.04 Å. At a charge of −1, it has 3 Mg at 1.83 to 1.93 Å.", "H₂ is taken as no richer than at 1000 K and 1 bar, and all else is at 0 K. With the Fermi level less than 0.24 eV above the valence-band top its energy is below zero, so it would form until it had pushed the Fermi level back."]}, "run_times": {"this_property": ["Our DFT code, r²SCAN single point (12 atoms, 72 k-points): 4 s on 4 vCPUs (AMD EPYC).", "Our DFT code, HSE06 single point with band energies (12 atoms, 48 k-points, bands at 5 k-points): 20 s on 16 vCPUs (AMD EPYC).", "Our DFT code, r²SCAN single point with band energies (12 atoms, 126 k-points, bands at 4 k-points): 8 s on 4 vCPUs (AMD EPYC).", "Our DFT code, r²SCAN DFPT Γ-point phonons, permittivity and Born charges with their ground state (12 atoms, 72 k-points, further k-points of its own for the field's response): 19 s on 16 vCPUs (Intel Xeon).", "pydefect, finite-size charge corrections, 12 runs: 2 to 3 s each on 4 vCPUs (AMD EPYC), summing to 25 s.", "Its runs, timed or not, include those on the perfect crystal, and any on an element, but not those behind its hull of competing phases."]}}